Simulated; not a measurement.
{"formula": "CoH8C6O4", "space_group": "C2/c", "property": "a calculation that gave no result", "of": {"calculation": "a calculation of field gradients", "settings": {"element": "Co", "spin_orbit": false}}, "method": {"name": "a calculation of field gradients, for the crystal as relaxed in r²SCAN+rVV10", "program": "dft"}, "notes": ["The remaining notes are on the crystal's structure and ground state.", "Without a U, the gap in r²SCAN+rVV10 of a compound with moments on an open d shell can be several times too narrow.", "r²SCAN+rVV10 can choose the wrong magnetic order, or give one to a crystal that really has none."], "caution": "The crystal's structure or ground state is in some doubt; see the notes after the results.", "structure": {"cell": {"a": 13.325, "b": 11.47, "c": 4.673, "beta": 109.17}, "sites": [["Co", "4e", 0, 0.0685, 0.25], ["H", "8f", 0.0775, 0.3452, 0.1387], ["H", "8f", 0.1156, 0.395, 0.8295], ["H", "8f", 0.1992, 0.4202, 0.2073], ["H", "8f", 0.2287, 0.2047, 0.2817], ["C", "8f", 0.1258, 0.1562, 0.8491], ["C", "8f", 0.1447, 0.3578, 0.0572], ["C", "8f", 0.2018, 0.2422, 0.0545], ["O", "8f", 0.099, 0.0672, 0.9729], ["O", "8f", 0.0936, 0.1755, 0.5695]], "relaxed_in": "r²SCAN+rVV10", "starting_structure": "a measured one from the Crystallography Open Database"}, "ground_state": {"method": "r²SCAN+rVV10", "program": "dft", "energy_above_hull_meV_per_atom": 110, "magnetic_order": "ferromagnetic", "kind_of_order_is_decided_in_this_method": false}, "notes_on_the_results": {"notes": ["The electrons settled in another state when they were calculated again.", "The remaining notes are on the crystal's structure and ground state.", "The magnetic order is undecided, since the lowest states are too close to rank with confidence."]}, "run_times": {"this_calculation": ["r²SCAN+rVV10 single point with electric field gradients, 2 runs (38 atoms, 144 k-points, spin-polarised): 45 to 51 s each on 16 vCPUs (AMD EPYC)."]}}